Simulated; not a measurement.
{"formula": "CrNi14Al", "space_group": "P4/mmm", "property": "Bader charges", "method": {"name": "r²SCAN, with Bader's analysis of the density", "program": "our DFT code", "known_error": "In our tests on over 100 crystals, our DFT code's and VASP's mean charges of an element differed by 0.01 e in the median, and by about 0.3 e at most, in perchlorates, where our DFT code's match a calculation with all the electrons."}, "notes": ["Sites are numbered by element in the order of the structure's list, and are given only where an element's atoms differ by 0.05 e or more.", "A Bader charge is not an oxidation state: in a salt it's usually smaller, and in an alloy it also counts how the atoms share the space.", "Our own script averages the atoms' charges, and gives any maximum of the density on a bond between two like atoms of a non-metal or metalloid to those atoms.", "Electrons between the atoms, as in an electride, count as an atom's unless the density has a maximum there.", "The remaining notes are on the crystal's structure and ground state.", "r²SCAN puts the magnetic metals Cr, Fe and Co too low in energy beside many of their compounds, so one that has been made can seem unstable, most of all where that element is among its competing phases.", "r²SCAN can give a metal moments that are too large, or that the real one lacks, and can choose the wrong order."], "values": {"mean_charges_e": {"Cr": 0.84, "Ni": -0.21, "Al": 2.07}, "charges_of_unlike_sites_e": {"Ni1": 0.05, "Ni2": -0.02, "Ni3": -0.01, "Ni4": -0.49, "Ni5": -0.24}, "mean_basin_volumes_Å3": {"Cr": 9.7, "Ni": 11.3, "Al": 4.9}}, "structure": {"cell": {"a": 4.953, "c": 7.03}, "sites": [["Cr", "1a", 0, 0, 0], ["Ni", "1b", 0, 0, 0.5], ["Ni", "1d", 0.5, 0.5, 0.5], ["Ni", "2e", 0, 0.5, 0.5], ["Ni", "2f", 0, 0.5, 0], ["Ni", "8r", 0.2497, 0.2497, 0.2543], ["Al", "1c", 0.5, 0.5, 0]], "relaxed_in": "r²SCAN", "starting_structure": "a calculated one from the Alexandria database"}, "ground_state": {"method": "r²SCAN", "program": "our DFT code", "energy_above_hull_meV_per_atom": 21, "magnetic_order": "ferrimagnetic"}, "run_times": {"this_property": ["Our DFT code, r²SCAN single point with Bader charges (16 atoms, 1,210 k-points, spin-polarised): 66 s on 16 vCPUs (AMD EPYC)."]}}